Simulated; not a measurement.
{"formula": "Lu5Si3", "space_group": "P6_3/mcm", "property": "relaxed structure and ground state", "method": {"name": "MS2", "program": "VASP 6.6.1", "in_general": "The crystal is relaxed with density functional theory in VASP, a plane-wave PAW code, using MS2, a meta-GGA functional, with spin. DFT starts from a learned potential's guess (PET-MAD or PET-OMat) where that lies near the starting structure, and from the starting structure too where the guess goes far. A few collinear magnetic orders are tried wherever a moment survives, and the relaxation keeps the starting symmetry unless such an order lowers it. All this is at 0 K, for perfectly ordered crystals, without zero-point energy, spin–orbit coupling, a Hubbard U or long-range dispersion forces. VASP gives the energies, forces and stresses, and our own optimiser moves the atoms and the cell, with the stress corrected for the finite cutoff. In our tests, runs on one structure settled in states up to 0.17 eV per atom apart, and volumes were up to 8% too small."}, "values": {"volume_Å3_per_atom": 21.87, "density_g_per_cm3": 9.1, "formation_energy_eV_per_atom": -0.679, "band_gap_eV": 0.0, "magnetic_order": "none"}, "structure": {"cell": {"a": 8.158, "c": 6.07}, "sites": [["Lu", "4d", "1/3", "2/3", 0], ["Lu", "6g", 0.241, 0, 0.25], ["Si", "6g", 0.6047, 0, 0.25]], "relaxed_in": "MS2", "starting_structure": "a measured one from the Crystallography Open Database", "before_relaxation": {"space_group": "P6_3/mcm", "cell": {"a": 8.2, "c": 6.142}, "sites": [["Lu", "4d", "1/3", "2/3", 0], ["Lu", "6g", 0.2412, 0, 0.25], ["Si", "6g", 0.6045, 0, 0.25]]}}, "measured": ["Measured at an unlisted temperature: a = 8.200 Å and c = 6.142 Å (Zeitschrift für Naturforschung B 59, 969, 2004; COD 7222809). The relaxed volume is 2.2% smaller. In the measured cell, the relaxed fractional coordinates put every atom within 0.01 Å of its measured place."], "notes_on_the_results": {"notes": ["Relaxed Lu₅Si₃: space group P6_3/mcm, 16 atoms in the primitive cell, 21.87 Å³ per atom, 9.10 g/cm³", "Neighbours: Lu1 has 6 Si at 2.93 Å and 8 Lu (2 at 3.04 and 6 at 3.51 Å). Lu2 has 5 Si (2 at 2.82, 1 at 2.97 and 2 at 3.29 Å) and 10 Lu (2 at 3.40, 4 at 3.51 and 4 at 3.62 Å). Si has 9 Lu at 2.82 to 3.29 Å. The shortest Si–Si distance is 3.48 Å.", "Formation energy: −0.679 eV per atom, from hcp Lu (space group P6_3/mmc) and Si (space group Fd-3m).", "Magnetism: no moments. No lower state came from starting with parallel spins.", "Band gap (MS2): none, so it is a metal. The density of states at the Fermi level, averaged over about 0.1 eV, is 0.47 per eV per atom."]}, "run_times": {"this_calculation": ["The learned potential PET-MAD, first guess at the structure, which DFT may not use (16 atoms): 11 s on 4 vCPUs (AMD EPYC).", "VASP, MS2 single point, 2 runs (16 atoms, light settings): 8.5 min (96 k-points) and 10 min (3×3×3 k-mesh, spin-polarised) on 4 vCPUs (AMD EPYC).", "VASP, MS2 single point, 2 runs (16 atoms): 10 min (175 k-points) and 12 min (96 k-points, spin-polarised, light settings) on 16 vCPUs (AMD EPYC).", "The learned potential PET-OMat, finite-difference Hessian to precondition DFT's relaxation, 2 runs (16 atoms): 10 to 12 s each on 4 vCPUs (AMD EPYC).", "VASP, MS2 relaxation, 2 runs (16 atoms): 16 min (175 k-points, 3 steps) and 43 min (80 k-points, 6 steps) on 16 vCPUs.", "VASP, MS2 single point with band energies (16 atoms, 175 k-points, bands at 64 k-points): 13 min on 16 vCPUs (AMD EPYC).", "Together these used 27 vCPU-hours."]}}